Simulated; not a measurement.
{"formula": "Y2Ag3Au2", "space_group": "Cmmm", "property": "Bader charges", "method": {"name": "r²SCAN, with Bader's analysis of the density", "program": "our DFT code", "known_error": "In our tests on over 100 crystals, our DFT code's and VASP's mean charges of an element differed by 0.01 e in the median, and by about 0.3 e at most, in perchlorates, where our DFT code's match a calculation with all the electrons."}, "notes": ["Sites are numbered by element in the order of the structure's list, and are given only where an element's atoms differ by 0.05 e or more.", "A Bader charge is not an oxidation state: in a salt it's usually smaller, and in an alloy it also counts how the atoms share the space.", "Our own script averages the atoms' charges, and gives any maximum of the density on a bond between two like atoms of a non-metal or metalloid to those atoms.", "Electrons between the atoms, as in an electride, count as an atom's unless the density has a maximum there.", "The values leave out spin–orbit coupling."], "structure": {"cell": {"a": 4.045, "b": 20.487, "c": 3.611}, "sites": [["Y", "4i", 0, 0.1506, 0], ["Ag", "2a", 0, 0, 0], ["Ag", "4j", 0, 0.4344, 0.5], ["Au", "4j", 0, 0.2952, 0.5]], "relaxed_in": "r²SCAN", "starting_structure": "a calculated one from the Alexandria database"}, "values": {"mean_charges_e": {"Y": 1.78, "Ag": -0.4, "Au": -1.18}, "charges_of_unlike_sites_e": {"Ag1": -0.29, "Ag2": -0.45}, "mean_basin_volumes_Å3": {"Y": 15.4, "Ag": 22.5, "Au": 25.7}}, "ground_state": {"method": "r²SCAN", "program": "our DFT code", "energy_above_hull_meV_per_atom": 83, "magnetic_order": "none"}, "run_times": {"this_property": ["Our DFT code, r²SCAN single point with Bader charges (7 atoms, 640 k-points): 19 s on 4 vCPUs (AMD EPYC)."]}}